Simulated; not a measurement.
{"formula": "Ho5Ni2Sb", "space_group": "I4/mcm", "property": "electric field gradients and quadrupole couplings", "method": {"name": "r²SCAN", "program": "our DFT code", "known_error": "In our tests on 74 crystals, 83 quadrupole couplings of various elements lay typically 10% from the measured ones, and within 25% four times in five, though small ones can be far off."}, "notes": ["The gradients are for atoms at rest. Vzz is the tensor's principal value of largest size. A coupling is the size of eQVzz/h, for the isotope's tabulated quadrupole moment Q (Stone, IAEA, INDC(NDS)-0833, 2021). A site's number counts its element's sites in the structure's order.", "Spin–orbit coupling is left out, which can move the gradients at and beside Sb. In our tests it moved some heavy elements' by next to nothing, and Bi's in Bi₂Se₃ by over half.", "The gradient at Ni is less sure than the known error says. In our repeats of gradients over 0.3 × 10²¹ V/m² that passed our other checks, our DFT code's and VASP's sizes differed by over a quarter at 17 of 48 sites of Ni and 12 of 44 of Ir, against 4% of all others.", "In our tests on five metals of lanthanides with 4f in the core, each relaxed in both codes, our DFT code's and VASP's gradients at atoms other than the lanthanide and Pt differed by up to a quarter, and small ones and their asymmetries by more.", "Any hyperfine field from the 4f moments of Ho is left out.", "The remaining notes are on the crystal's structure and ground state.", "Ho is calculated as trivalent, with its 4f electrons held in the core, so their moment and levels are left out. Its PAW file is pslibrary's, regenerated with an added f projector that was set by agreement with VASP.", "The ground state's values with spin–orbit coupling are our DFT code's without it, plus the changes that VASP finds in r²SCAN, since our DFT code can't add it with our PAW files that hold 4f electrons in the core."], "caution": "Some of these results are doubtful; see the notes after them.", "values": {"sites": {"Ho1": {"Vzz_1e21_V_per_m2": null}, "Ho2": {"Vzz_1e21_V_per_m2": null}, "Ni": {"Vzz_1e21_V_per_m2": -3.17, "asymmetry": 0.87, "isotope": "61Ni", "quadrupole_coupling_size_MHz": 12.4, "highest_NQR_line_MHz": 6.93}, "Sb": {"Vzz_1e21_V_per_m2": 0.64, "asymmetry": 0.0, "Vzz_axis": "along c (towards a neighbouring Ho)", "isotope": "121Sb", "quadrupole_coupling_size_MHz": 8.35, "highest_NQR_line_MHz": 2.5}}}, "structure": {"cell": {"a": 7.58, "c": 13.132}, "sites": [["Ho", "4c", 0, 0, 0], ["Ho", "16l", 0.1564, 0.6564, 0.136], ["Ni", "8h", 0.3691, 0.8691, 0], ["Sb", "4a", 0, 0, 0.25]], "relaxed_in": "r²SCAN", "starting_structure": "a measured one from the Crystallography Open Database"}, "ground_state": {"method": "r²SCAN", "program": "our DFT code", "energy_above_hull_meV_per_atom": 9, "magnetic_order_without_4f_moments": "none"}, "notes_on_the_results": {"notes": ["In 10²¹ V/m², Vzz comes out as +10.4 (asymmetry 0.00) at Ho1 and +4.08 (asymmetry 0.97) at Ho2. That isn't given as a value, since the 4f electrons are frozen as a round shell, which leaves out their own gradient.", "At Sb, a coarser mesh of k-points changes the gradient by 7%.", "By Löwdin's projections, Sb's p orbital along the axis of Vzz holds 1.28 electrons, and the two across it 1.30 each on average. These counts move charge from anions to cations, so they compare only between sites with like neighbours, and to about 0.03 electron. In our tests an imbalance of under 0.2 electron followed the gradient poorly.", "At Ni, a coarser mesh of k-points may change the gradient by up to a quarter, or by 0.04 × 10²¹ V/m² where it is small.", "Where the asymmetry is near 1, Vzz's sign and axis say little."]}, "run_times": {"this_property": ["Our DFT code, r²SCAN single point with electric field gradients (16 atoms, 600 k-points): 36 s on 16 vCPUs (Intel Xeon).", "Our DFT code, r²SCAN single point with electric field gradients (16 atoms, 245 k-points): 36 s on 4 vCPUs (AMD EPYC).", "Our DFT code, r²SCAN single point (16 atoms, 245 k-points): 51 s on 4 vCPUs (AMD EPYC).", "Together these used 15 vCPU-minutes."]}}